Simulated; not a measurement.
{"formula": "MoO2(TeO3)", "space_group": "Cc", "property": "electric field gradients and quadrupole couplings", "method": {"name": "r²SCAN", "program": "dft", "known_error": "In our tests on 74 crystals, 83 quadrupole couplings of various elements lay typically 10% from the measured ones, and within 25% four times in five, though small ones can be far off."}, "notes": ["The gradients are for atoms at rest. Vzz is the tensor's principal value of largest size. A coupling is the size of eQVzz/h, for the isotope's tabulated quadrupole moment Q (Stone, IAEA, INDC(NDS)-0833, 2021). A site's number counts its element's sites in the structure's order.", "Spin–orbit coupling is left out, which can move the gradients at and beside Te. In our tests it moved some heavy elements' by next to nothing, and Bi's in Bi₂Se₃ by over half.", "The remaining notes are on the crystal's structure and ground state.", "The gap in r²SCAN is typically 20 to 30% too narrow, by our tests."], "caution": "Some of these results are doubtful; see the notes after them.", "structure": {"cell": {"a": 8.548, "b": 6.624, "c": 7.639, "beta": 111.62}, "sites": [["Mo", "4a", 0, 0.0122, 0], ["Te", "4a", 0.021, 0.465, 0.3025], ["O", "4a", 0.0216, 0.2882, 0.1049], ["O", "4a", 0.2113, 0.036, 0.608], ["O", "4a", 0.2498, 0.4433, 0.4473], ["O", "4a", 0.4459, 0.2263, 0.941], ["O", "4a", 0.4844, 0.4226, 0.2736]], "relaxed_in": "r²SCAN", "starting_structure": "a calculated one from the Alexandria database"}, "values": {"sites": {"Mo": {"Vzz_1e21_V_per_m2": -13.4, "asymmetry": 0.42, "isotope": "95Mo", "quadrupole_coupling_size_MHz": 7.11, "highest_NQR_line_MHz": 2.07}, "Te": {"Vzz_1e21_V_per_m2": -45.0, "asymmetry": 0.32}, "O1": {"Vzz_1e21_V_per_m2": 10.6, "asymmetry": 0.82, "Vzz_axis": "towards a neighbouring Te", "isotope": "17O", "quadrupole_coupling_size_MHz": 6.53, "highest_NQR_line_MHz": 1.78}, "O2": {"Vzz_1e21_V_per_m2": 2.91, "asymmetry": 0.94, "Vzz_axis": "at 78° to its shortest bond (to Mo)", "isotope": "17O", "quadrupole_coupling_size_MHz": 1.8, "highest_NQR_line_MHz": 0.481}, "O3": {"Vzz_1e21_V_per_m2": 10.7, "asymmetry": 0.15, "Vzz_axis": "towards a neighbouring Te", "isotope": "17O", "quadrupole_coupling_size_MHz": 6.65, "highest_NQR_line_MHz": 1.99}, "O4": {"Vzz_1e21_V_per_m2": 11.9, "asymmetry": 0.37, "Vzz_axis": "towards a neighbouring Te", "isotope": "17O", "quadrupole_coupling_size_MHz": 7.39, "highest_NQR_line_MHz": 2.16}, "O5": {"Vzz_1e21_V_per_m2": -5.09, "asymmetry": 0.61, "Vzz_axis": "at 87° to its shortest bond (to Mo)", "isotope": "17O", "quadrupole_coupling_size_MHz": 3.15, "highest_NQR_line_MHz": 0.889}}}, "ground_state": {"method": "r²SCAN", "program": "dft", "energy_above_hull_meV_per_atom": 47, "magnetic_order": "none"}, "notes_on_the_results": {"notes": ["By Löwdin's projections, O1's p orbital along the axis of Vzz holds 1.48 electrons, and the two across it 1.76 each on average; O3's p orbital along the axis of Vzz holds 1.49 electrons, and the two across it 1.78 each on average; O4's p orbital along the axis of Vzz holds 1.44 electrons, and the two across it 1.77 each on average. These counts move charge from anions to cations, so they compare only between sites with like neighbours, and to about 0.03 electron. In our tests such counts followed large changes of a gradient, but not always those of about 10%.", "Where the asymmetry is near 1, Vzz's sign and axis say little."]}, "run_times": {"this_property": ["r²SCAN single point with electric field gradients (14 atoms, 196 k-points): 30 s on 4 vCPUs (Intel Xeon).", "r²SCAN single point (14 atoms, 196 k-points): 71 s on 4 vCPUs (Intel Xeon).", "Together these used 6.7 vCPU-minutes."]}}